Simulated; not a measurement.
{"title": "First ligand exchange, on β-Si₃N₄(0001) with 6.0 NH₂ and 6.0 NH per nm²: TaF₅ monomer binds at N–H and loses F as HF", "sort": "first ligand exchange", "process": "Steps of this sort occur in a precursor's half-cycle of atomic layer deposition. These molecules and this surface are one of many combinations that were calculated for comparison, and need not be a working process.", "equation": "N–H* + TaF₅ → N–TaF₄* + HF", "notation": "A star marks what is bound to the surface. TaF₅ arrives as a monomer. Such compounds can form dimers or chains, and the energies leave out what it takes to part those.", "surface": "β-Si₃N₄(0001) with 6.0 NH₂ and 6.0 NH per nm²", "molecules": ["TaF₅, tantalum pentafluoride", "HF, hydrogen fluoride"], "series": [{"series": "on several surfaces: TaF₅ monomer binds at X–H and loses F as HF", "what_changes": "the surface", "here": "β-Si₃N₄(0001) with 6.0 NH₂ and 6.0 NH per nm²"}, {"series": "on β-Si₃N₄(0001) with 6.0 NH₂ and 6.0 NH per nm²: MF₅ binds at N–H and loses F as HF", "what_changes": "the central atom M", "here": "Ta (monomer)"}, {"series": "on β-Si₃N₄(0001) with 6.0 NH₂ and 6.0 NH per nm²: TaL₅ binds at N–H and loses L as HL", "what_changes": "the ligand L", "here": "F (monomer)"}], "method": {"slab": "The slab was cut from the bulk crystal, with five atomic planes. Its lowest layers are held at the bulk's places, and their cut bonds are capped with H. Its top was annealed with the learned potential PET-MAD-S 1.6, and r²SCAN+rVV10 then chose among several forms. The cell has r²SCAN+rVV10's own lattice constants. The crystal's own narrow channels run straight through the slab, to its held back. For this record DFT relaxed all but the 60 held atoms of the slab's 159 (Si₄₅N₆₉H₄₅), in a periodic cell of 13.16 by 13.16 Å at 120° (1.50 nm²) that is 25 Å high. Any DFT that went into making the slab beforehand, as for its lattice constants, was done in our DFT code, another plane-wave PAW code.", "dft": "Plane-wave PAW DFT in VASP 6.6.1, with a cutoff of 500 eV, the Γ point alone, Gaussian smearing of 0.01 eV and a dipole correction. Each gas is one molecule in a box, at the same cutoff. The PAW datasets are VASP's F_GW_new, H_GW, N_GW_new, Si and Ta_sv_GW, whose projectors are applied in real space on slabs. Structures were converged on r²SCAN+rVV10's own forces, to 0.03 eV/Å unless a doubt says otherwise, by our optimiser, in which a learned potential only chooses the next point, or for some of this step's minima by a preconditioned L-BFGS on DFT's forces alone. Each energy is then a single point from a fresh start, with its total moment held at a whole number. Where a closed shell on a slab had orbitals that polarise easily, or a narrow gap, a start with opposed moments was tried too, and a triplet if that won, if the gap was narrow or, in r²SCAN+rVV10, if one atom had filled and empty levels close together. A molecule with a small gap was tried at other total moments. Other methods began from r²SCAN+rVV10's moments, and on a slab kept an open shell's total. The lowest state is given, and that search can miss a lower one. The values in HSE06-D3(BJ), rev-vdW-DF2 and RPBE are such single points on r²SCAN+rVV10's structures, and not those methods' own minima or saddles. RPBE has no dispersion term, so can put a state that dispersion binds, as it does a large adsorbed molecule, far too high. Short launches in RPBE start each run, seed its spins, and print the charges of r²SCAN+rVV10's orbitals, which they then hold still. Their energies and forces, of which VASP can warn, aren't used.", "search": "Paths were searched with the potential PET-MAD (PET-MAD-S 1.6, learned from r²SCAN without spin), with D3(BJ) added. From 26 choices of reacting atoms it relaxed 215 poses with the bonds half made, tried to climb from 32 of them to saddles, and drove the bonds from 20 other starts, and found 32 paths, repeats included. The choices were of these sorts: at an NH₂ bonded to one Si, with that group's own hydrogen; at an NH₂ bonded to one Si, with the proton brought to an NH bonded to two Si; at an NH₂ bonded to one Si, with the proton brought to an NH₂ bonded to one Si; at an NH bonded to two Si, with that group's own hydrogen; at an NH bonded to two Si, with the proton brought to an NH₂ bonded to one Si; at an NH bonded to two Si, with the proton brought to an NH bonded to two Si; at an NH bonded to two Si, with that group's own hydrogen, from a start that also touches an NH₂ bonded to one Si; at an NH₂ bonded to one Si, with that group's own hydrogen, from a start that also touches an NH bonded to two Si; and 1 more. A second learned potential made 185 further searches for saddles and relaxed 200 poses of the adsorbed gas. 10 of the lowest paths were then tried in DFT. The record gives one that runs downhill from the gas if there is one, and otherwise the lowest, preferring those without side reactions. Each saddle has a negative curvature in DFT, and was followed down on both sides. A lower path, or another reaction altogether, may exist. Any barrier between the gas and the path's start wasn't searched for in DFT. For the product, DFT also began from a like step's form, with this step's elements put in and relaxed on a learned potential.", "clusters": "A value “on a cluster” is the slab's in HSE06-D3(BJ), plus the named method's less HSE06-D3(BJ)'s on H5F5NSiTa, which is cut from each structure around the reacting atoms, with H on its 3 cut bonds. A gas is its own cluster. Those runs are PySCF's, all-electron and scalar-relativistic (X2C), with density fitting and no counterpoise correction. The functionals are in x2c-TZVPPall with added diffuse functions, and the VV10 and rVV10 terms are evaluated on densities that were converged without them. Whatever the cluster leaves out, such as most of a molecule's binding by dispersion, stays the hybrid's. As a test of the cut, the change from r²SCAN+rVV10 to HSE06-D3(BJ) in the barrier differs by 0.04 eV between cluster and slab, or 3% of that value. In six other cases, ωB97M-V's values on a cluster lay a mean 0.07 eV (6%) from its values on the whole slab in our DFT code, mostly binding more, and 0.19 eV (25%) for one adsorption.", "zero_point_terms": "They are harmonic, from the vibrations of 10 atoms at and around the reacting bonds, with all the others held. Each is for r²SCAN+rVV10's own states, and needn't suit a method whose value is between others. DFT's are from central differences of 0.03 Å, which soften the turning of an X–H, so that a free H₂'s or HF's reads up to about 200i cm⁻¹. "}, "known_errors": ["This sort of step missed our check against measurements. Against 4 measured apparent activation energies, of silanes with silica's OH and of water with Al–CH₃, with zero-point terms added, r²SCAN+rVV10 was off by 0.27 eV on average (31% of their mean size), and too low in 2. On the same structures the error was 0.26 eV (30%) in HSE06-D3(BJ), 0.28 eV (33%) in rev-vdW-DF2, 0.48 eV (56%) in RPBE. Of 5 differences over 0.3 eV between those cases, r²SCAN+rVV10 had the right sign in 3, and was off by 0.45 eV (55%) on average. One reference was measured in supercritical CO₂, and one is our slope through two measured rates. No barrier of a metal precursor, or on a nitride, was checked. As a rough test of energies, one molecule's ligand exchanges in r²SCAN+rVV10 released this share of a whole cycle's measured heat, which includes the film's condensation: 72% for Al₂O₃. These checks, and any counts of repeated searches, are from calculations in our DFT code, another code. On our DFT code's structures for 81 cases, VASP's barriers and energies differed from that code's by a mean 0.016 eV in r²SCAN+rVV10 (1.4% of their mean size), by 0.009 eV or less in HSE06-D3(BJ) and RPBE (under 1%), and by 0.031 eV in rev-vdW-DF2 (3%). In the 38 quickest of 64 cases that were repeated whole, r²SCAN+rVV10's values differed by a median 0.013 eV (1%). But three of those searches ended with another path or site, and had values up to fourfold, or 1.5 eV, apart.", "In 97 random steps of this kind, searched with one potential, a second search with twice the tries found a path more than 0.1 eV lower, or one with no barrier, in 16, where barriers averaged 0.9 eV. Three slower ones hadn't ended, and neither search can find a mechanism that wasn't among its routes.", "In our DFT code, a finer k-mesh moved barriers and reaction energies by under 0.01 eV on average (under 1%), and by 0.17 eV at most.", "Energies are electronic ones, extrapolated to no smearing, with no zero-point, thermal or entropy terms and no spin–orbit coupling. They hold for this slab and coverage, and the slab's size wasn't varied for this case."], "reacting_bonds": {"site_and_mechanism": "at an NH₂ bonded to one Si, with that group's own hydrogen", "bonds_to_form": ["Ta160–N134"], "bonds_to_break": ["N134–H137", "Ta160–F162"], "pairs_that_the_search_drew_together": ["H137–F162"]}, "outcome": "One saddle was found on the path. The path's largest rise is from the path's start to the products apart.", "values": [{"quantity": "barrier", "definition": "The energy of the saddle less that of the path's start.", "eV": {"r²SCAN+rVV10": 1.74, "HSE06-D3(BJ)": 1.7, "rev-vdW-DF2": 1.66, "RPBE": 1.74, "ωB97M-V on a cluster": 1.81}, "agreement": "The slab's 3 methods with dispersion span 0.08 eV, or 5% of r²SCAN+rVV10's value.", "zero_point_term_to_add_eV": {"r²SCAN+rVV10": -0.11}}, {"quantity": "saddle's energy from the gas", "definition": "The energy of the saddle less that of the reactants apart. It's negative where the saddle lies below the gas's level.", "eV": {"r²SCAN+rVV10": -0.19, "HSE06-D3(BJ)": -0.26, "rev-vdW-DF2": -0.05, "RPBE": 0.85, "ωB97M-V on a cluster": -0.23}, "agreement": "The slab's 3 methods with dispersion agree on the sign, and span 0.21 eV, or 111% of r²SCAN+rVV10's value. RPBE, without dispersion, has the opposite sign to r²SCAN+rVV10.", "zero_point_term_to_add_eV": {"r²SCAN+rVV10": -0.06}}, {"quantity": "reverse barrier", "definition": "The energy of the saddle less that of the path's end.", "eV": {"r²SCAN+rVV10": 0.0, "HSE06-D3(BJ)": 0.01, "rev-vdW-DF2": 0.0, "RPBE": 0.0, "ωB97M-V on a cluster": 0.0}, "agreement": "The slab's 3 methods with dispersion span 0.01 eV.", "zero_point_term_to_add_eV": {"r²SCAN+rVV10": 0.0}}, {"quantity": "largest rise", "definition": "Each method's own largest rise from one state to a later one, between the reactants and the products, among the states that it calculated. In r²SCAN+rVV10 it's from the path's start to the products apart.", "eV": {"r²SCAN+rVV10": 1.84, "HSE06-D3(BJ)": 1.7, "rev-vdW-DF2": 1.66, "RPBE": 1.74, "ωB97M-V on a cluster": 1.81}, "agreement": "The slab's 3 methods with dispersion span 0.18 eV, or 10% of r²SCAN+rVV10's value.", "zero_point_term_to_add_eV": {"r²SCAN+rVV10": -0.18}}, {"quantity": "adsorption energy", "definition": "The energy of the path's start less that of the reactants apart. It's negative where the gas binds, before it reacts. Places near the reacting sites were searched, and DFT also began from the lowest pose of a separate search over the whole face.", "eV": {"r²SCAN+rVV10": -1.93, "HSE06-D3(BJ)": -1.96, "rev-vdW-DF2": -1.71, "RPBE": -0.89, "ωB97M-V on a cluster": -2.04}, "agreement": "The slab's 3 methods with dispersion agree on the sign, and span 0.25 eV, or 13% of r²SCAN+rVV10's value. RPBE, without dispersion, has the same sign as r²SCAN+rVV10.", "zero_point_term_to_add_eV": {"r²SCAN+rVV10": 0.05}}, {"quantity": "reaction energy", "definition": "The energy of the products apart less that of the reactants apart. It's negative where the step releases energy. The surface after was relaxed from this path's end, and may not be in its lowest form.", "eV": {"r²SCAN+rVV10": -0.08, "HSE06-D3(BJ)": -0.32, "rev-vdW-DF2": -0.06, "RPBE": 0.43, "ωB97M-V on a cluster": -0.28}, "agreement": "The slab's 3 methods with dispersion agree on the sign, and span 0.26 eV. RPBE, without dispersion, has the opposite sign to r²SCAN+rVV10.", "zero_point_term_to_add_eV": {"r²SCAN+rVV10": -0.13}}, {"quantity": "reaction energy to the lowest product found", "definition": "The same equation's energy, to the lowest product found, which DFT relaxed from a form that this or a like step had reached. This case's series take this value. Its route or site, before it relaxed: with the Ta on the N of a former NH, and on two NH₂. In it N101 is bonded to Si89, Si65 and Ta160; N143 is bonded to H147, H149, Si89 and Ta160; N153 is bonded to H156, H159, Si93 and Ta160; Ta160 is bonded to F165, F163, F164, F161, N101, N153 and N143. It's the lower of the two in r²SCAN+rVV10, but in RPBE the product of the plain reaction energy lies lower.", "eV": {"r²SCAN+rVV10": -0.32, "HSE06-D3(BJ)": -0.47, "rev-vdW-DF2": -0.1, "RPBE": 1.0}, "agreement": "The slab's 3 methods with dispersion agree on the sign, and span 0.37 eV, or 116% of r²SCAN+rVV10's value. RPBE, without dispersion, has the opposite sign to r²SCAN+rVV10."}, {"quantity": "reaction energy before anything leaves", "definition": "The energy of the path's end less that of the reactants apart.", "eV": {"r²SCAN+rVV10": -0.19, "HSE06-D3(BJ)": -0.28, "rev-vdW-DF2": -0.05, "RPBE": 0.86, "ωB97M-V on a cluster": -0.23}, "agreement": "The slab's 3 methods with dispersion agree on the sign, and span 0.23 eV, or 121% of r²SCAN+rVV10's value. RPBE, without dispersion, has the opposite sign to r²SCAN+rVV10.", "zero_point_term_to_add_eV": {"r²SCAN+rVV10": -0.06}}, {"quantity": "desorption energy of what leaves", "definition": "The energy of the products apart less that of the path's end. It includes the surface's relaxation afterwards, and no barrier to it was searched for.", "eV": {"r²SCAN+rVV10": 0.11, "HSE06-D3(BJ)": -0.05, "rev-vdW-DF2": -0.01, "RPBE": -0.43, "ωB97M-V on a cluster": -0.04}, "agreement": "The slab's 3 methods with dispersion disagree on the sign, and span 0.16 eV, or 145% of r²SCAN+rVV10's value. RPBE, without dispersion, has the opposite sign to r²SCAN+rVV10. ωB97M-V on a cluster has the opposite sign to r²SCAN+rVV10.", "zero_point_term_to_add_eV": {"r²SCAN+rVV10": -0.07}}], "rate_constants": {"about": "log₁₀ of rates in s⁻¹ over one saddle at one site, by harmonic transition-state theory. Each takes its method's energies, and r²SCAN+rVV10's quantum vibrations of the atoms that the zero-point terms cover, with those under 50 cm⁻¹ raised to that. The spread is that of the methods with dispersion. It isn't the whole error, since tunnelling, other paths, anharmonic motion and the other atoms' entropy are left out. None is given where a barrier is too low for the theory, or from a molecule that the method binds by under 3kT. They haven't been checked against measurements, and aren't rates of growth or etching.", "tables": [{"of": "From the gas over the saddle. It's for a free site and an ideal gas at 1 Torr, and holds while adsorbed molecules mostly desorb again. None is given where they would mostly fill the site. The products lie above this saddle, so the whole step can be far slower.", "rates": [{"celsius": 400, "log10_per_second": {"r²SCAN+rVV10": null, "HSE06-D3(BJ)": null, "rev-vdW-DF2": 1.4, "RPBE": -5.4, "ωB97M-V on a cluster": null}}]}, {"of": "From the path's start over the saddle. The molecule can desorb instead, so this doesn't rank gases by how readily they react. The products lie above this saddle, so the whole step can be far slower.", "rates": [{"celsius": 100, "log10_per_second": {"r²SCAN+rVV10": -9.2, "HSE06-D3(BJ)": -8.6, "rev-vdW-DF2": -8.1, "RPBE": -9.2, "ωB97M-V on a cluster": -10.1}, "spread_in_decades": 2.0}, {"celsius": 200, "log10_per_second": {"r²SCAN+rVV10": -4.4, "HSE06-D3(BJ)": -4.0, "rev-vdW-DF2": -3.6, "RPBE": -4.4, "ωB97M-V on a cluster": -5.2}, "spread_in_decades": 1.6}, {"celsius": 300, "log10_per_second": {"r²SCAN+rVV10": -1.3, "HSE06-D3(BJ)": -1.0, "rev-vdW-DF2": -0.6, "RPBE": -1.4, "ωB97M-V on a cluster": -2.0}, "spread_in_decades": 1.4}, {"celsius": 400, "log10_per_second": {"r²SCAN+rVV10": 0.8, "HSE06-D3(BJ)": 1.1, "rev-vdW-DF2": 1.4, "RPBE": 0.8, "ωB97M-V on a cluster": 0.3}, "spread_in_decades": 1.1}]}]}, "notes": ["HSE06-D3(BJ)'s exact exchange is on VASP's coarser grid (PRECFOCK = Fast). "], "states": {"about": "All of these are r²SCAN+rVV10's, unless a key names another method. An atom's number is its place in the cell, and a bonded neighbour is any atom within about 1.3 times the sum of the covalent radii, which at a saddle can be a mere contact. Energies count from the surface before the step, with any arriving gas far away. An imaginary wavenumber is from DFT's curvature along a direction that the optimiser's model gave, so its size is roughly a lower limit. Stiff vibrations are the harmonic ones above 1300 cm⁻¹, of the atoms around the reacting bonds alone. A slab's gap and edges are those of the whole thin slab at its k-points, surface states and underside included, so they aren't the material's own. Where a molecule has no bound empty level, its LUMO is a state of its box. The dipole is the whole cell's, and is positive where its positive end is on top. Bader's charges are from VASP's smooth valence density, in basins that critic2 found, and in tests lay up to 0.23 e from those of our DFT code (about 6% of Si's, and 10% of H's). ", "in_order": [{"state": "the surface before the step", "is": "a minimum", "lengths_Å": {"N134–H137": 1.01}, "stiff_vibrations_per_cm": [1526, 3502, 3603], "bonded_neighbours_Å": {"N134": "H140 1.01, H137 1.01, Si86 1.73", "H137": "N134 1.01"}, "bader_charges_e": {"N134": -1.67, "H137": 0.43}, "gap_eV": {"r²SCAN+rVV10": 3.7, "HSE06-D3(BJ)": 4.14}, "band_edges_from_the_vacuum_eV": {"r²SCAN+rVV10": {"highest_filled": -4.24, "lowest_empty": -0.54}, "HSE06-D3(BJ)": {"highest_filled": -4.86, "lowest_empty": -0.72}}, "dipole_e_Å": 0.75}, {"state": "the arriving gas", "is": "a molecule of TaF₅", "lengths_Å": {"Ta160–F162": 1.88}, "bonded_neighbours_Å": {"Ta160": "F161 1.84, F163 1.84, F165 1.84, F162 1.88, F164 1.88", "F162": "Ta160 1.88"}, "bader_charges_e": {"Ta160": 3.14, "F162": -0.65}, "homo_lumo_gap_eV": {"r²SCAN+rVV10": 7.41, "HSE06-D3(BJ)": 8.9}}, {"state": "the path's start", "is": "a minimum", "energy_eV": -1.93, "lengths_Å": {"Ta160–N134": 2.23, "N134–H137": 1.04, "Ta160–F162": 1.89, "H137–F162": 3.03}, "stiff_vibrations_per_cm": [1572, 3192, 3393], "bonded_neighbours_Å": {"N134": "H140 1.03, H137 1.04, Si86 1.79, Ta160 2.23", "H137": "N134 1.04", "Ta160": "F163 1.87, F161 1.89, F162 1.89, F164 1.89, F165 1.91, N134 2.23", "F162": "Ta160 1.89"}, "bader_charges_e": {"N134": -1.67, "H137": 0.51, "Ta160": 3.16, "F162": -0.68, "sum over the atoms from the gas": -0.2}, "gap_eV": {"r²SCAN+rVV10": 2.66, "HSE06-D3(BJ)": 3.61}, "dipole_e_Å": -0.16}, {"state": "the saddle", "is": "a saddle", "energy_eV": -0.19, "lengths_Å": {"Ta160–N134": 1.94, "N134–H137": 1.8, "Ta160–F162": 2.92, "H137–F162": 0.95}, "angles_deg": {"H137–N134–Ta160": 89, "F162–Ta160–N134": 62}, "stiff_vibrations_per_cm": [2560, 3358], "bonded_neighbours_Å": {"N134": "H140 1.07, Si86 1.77, Ta160 1.94", "H137": "F162 0.95", "Ta160": "F163 1.87, F164 1.87, F161 1.89, F165 1.90, N134 1.94", "F162": "H137 0.95"}, "bader_charges_e": {"N134": -1.76, "H137": 0.75, "Ta160": 3.02, "F162": -0.81}, "gap_eV": {"r²SCAN+rVV10": 2.37, "HSE06-D3(BJ)": 3.3}, "dipole_e_Å": -0.02}, {"state": "the path's end", "is": "a minimum", "energy_eV": -0.19, "lengths_Å": {"Ta160–N134": 1.93, "N134–H137": 1.87, "Ta160–F162": 3.17, "H137–F162": 0.95}, "stiff_vibrations_per_cm": [2528, 3463], "bonded_neighbours_Å": {"N134": "H140 1.08, Si86 1.78, Ta160 1.93", "H137": "F162 0.95", "Ta160": "F163 1.86, F164 1.88, F161 1.89, F165 1.90, N134 1.93", "F162": "H137 0.95"}, "bader_charges_e": {"N134": -1.75, "H137": 0.75, "Ta160": 3.0, "F162": -0.81}, "gap_eV": {"r²SCAN+rVV10": 2.4, "HSE06-D3(BJ)": 3.31}, "dipole_e_Å": -0.01}, {"state": "the surface after the step", "is": "a minimum", "lengths_Å": {"Ta160–N134": 1.88}, "stiff_vibrations_per_cm": [2511], "bonded_neighbours_Å": {"N134": "H140 1.08, Si86 1.76, Ta160 1.88", "Ta160": "N134 1.88, F161 1.89, F163 1.89, F165 1.90, F164 1.90"}, "bader_charges_e": {"N134": -1.72, "Ta160": 2.97}, "gap_eV": {"r²SCAN+rVV10": 2.9, "HSE06-D3(BJ)": 3.82}, "band_edges_from_the_vacuum_eV": {"r²SCAN+rVV10": {"highest_filled": -5.13, "lowest_empty": -2.23}, "HSE06-D3(BJ)": {"highest_filled": -5.73, "lowest_empty": -1.91}}, "dipole_e_Å": 0.02}, {"state": "the leaving gas", "is": "a molecule of HF", "lengths_Å": {"H137–F162": 0.92}, "stiff_vibrations_per_cm": [4045], "bonded_neighbours_Å": {"H137": "F162 0.92", "F162": "H137 0.92"}, "bader_charges_e": {"H137": 0.76, "F162": -0.76}, "homo_lumo_gap_eV": {"r²SCAN+rVV10": 9.72, "HSE06-D3(BJ)": 10.73}}]}, "structures": {"about": "Positions in Å of the reacting groups and the atoms that hold them, with the vacuum along +z. The slab is periodic in its plane, so two bonded atoms may be printed a cell apart. The minima and saddles are r²SCAN+rVV10's.", "the path's start": "Si86 1.54 9.85 12.96; N134 2.08 8.90 14.39; H137 1.75 7.94 14.20; H140 3.10 8.82 14.26; Ta160 1.90 9.27 16.58; F161 1.70 7.38 16.65; F162 0.06 9.48 16.18; F163 1.76 9.45 18.44; F164 3.78 9.10 16.50; F165 2.13 11.13 16.27", "the saddle": "Si86 1.52 9.83 13.00; N134 1.92 8.84 14.41; H137 0.44 8.12 15.14; H140 1.99 7.84 14.02; Ta160 2.62 9.11 16.20; F161 3.23 7.32 16.31; F162 0.03 7.79 15.93; F163 1.70 8.88 17.81; F164 4.39 9.70 16.18; F165 2.10 10.94 16.25", "the path's end": "Si86 1.52 9.83 13.00; N134 1.91 8.84 14.42; H137 0.40 8.06 15.18; H140 1.98 7.84 14.04; Ta160 2.68 9.17 16.16; F161 3.38 7.42 16.32; F162 -0.09 7.65 15.88; F163 1.67 8.86 17.70; F164 4.45 9.80 16.13; F165 2.15 10.99 16.27"}, "run_times": ["search for the step's paths with the learned potential PET-MAD and D3(BJ) (165 atoms): 9,349 s on 16 vCPUs (AMD EPYC).", "first guesses at the step's saddles with the learned potential PET-MAD and D3(BJ) (165 atoms): 863 s on 16 vCPUs (AMD EPYC).", "searches for saddles and their ends with a learned potential, and not DFT, 3 runs (165 atoms): 18 to 578 s each on one shared H100.", "relaxations with a learned potential, and not DFT, 2 runs (163 to 165 atoms): 39 to 66 s each on one shared H100.", "checks of the proposed structures with the learned potential PET-MAD and D3(BJ), 2 runs (165 atoms): 72 to 332 s each on 8 vCPUs (AMD EPYC).", "search for the lowest product with the learned potential PET-MAD and D3(BJ) (165 atoms): 457 s on 16 vCPUs (Intel Xeon).", "single points of a molecule or a capped cluster in HSE06-D3(BJ), ωB97M-V, r²SCAN+rVV10, in a triple-zeta basis, in PySCF, 7 runs (2 to 13 atoms): 7 to 126 s each on 8 vCPUs (AMD EPYC, Intel Xeon)."]}